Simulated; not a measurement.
{"formula": "TlBiS2", "space_group": "R-3m", "property": "point defect", "of": {"defect": "interstitial Bi"}, "method": {"name": "r²SCAN+rVV10 supercell at one k-point, searched from several starting structures in PBEsol, corrected for its size, and set against HSE06's band edges", "program": "VASP 6.6.1, with our DFT code for the band edges and the permittivity, and pydefect 0.10.1 for the correction"}, "notes": ["Charges from +3 to +1 were calculated, in a supercell of 48 atoms whose images lie 11.3 Å apart. There, at one mean-value k-point, away from Γ, VASP relaxed 19 defect structures with PBEsol, and then, with r²SCAN+rVV10, the best at each charge that the defect held. A relaxation stops, often at its first step in the second functional, once it is predicted to gain under 4 meV more in the first or 8 meV in the second, and that gain is counted. One that runs out of steps may have up to 50 meV left. The size correction (after Kumagai and Oba) uses a static permittivity of 63 to 101 by axis.", "Each charge's spin was chosen at a k-point that splits degenerate levels, and in PBEsol unless another came close there, so a higher one may be the true one. Only its likeliest places were calculated, so a lower one may have been missed. Only the nearest neighbours are listed, so longer bonds may be left out.", "The remaining notes are on the crystal's structure and ground state.", "The ground state's two gaps alone don't show whether spin–orbit coupling has inverted the bands.", "Without spin–orbit coupling, the gap in r²SCAN+rVV10 of a compound of Pb, Bi or Po can be far wider than the real one, as it is in PbTe and Bi₂Te₃.", "With spin–orbit coupling a gap in r²SCAN+rVV10 is usually too narrow, unless the bands are inverted, so it needn't be nearer the real one than the gap without."], "caution": "Some of these results are doubtful; see the notes after them.", "structure": {"cell": {"a": 4.095, "c": 22.098}, "sites": [["Tl", "3a", 0, 0, 0], ["Bi", "3b", 0, 0, 0.5], ["S", "6c", 0, 0, 0.2376]], "relaxed_in": "r²SCAN+rVV10", "starting_structure": "a measured one from the Crystallography Open Database"}, "values": {"host_band_gap_eV": 0.83, "stable_charges": [3, 1], "further_charges_may_be_stable": true, "transition_levels": [{"charges": "+3/+1", "above_valence_band_eV": 0.25, "below_conduction_band_eV": 0.59}], "formation_energy_with_fermi_level_at_valence_band_top_eV": {"+3": 0.85, "+2": 1.27, "+1": 1.35}, "formation_energy_with_fermi_level_in_mid_gap_eV": 1.76, "growth_for_these_energies": {"favours_the_defect": "most", "chemical_potentials_from_elements_at_0_K_eV": {"Bi": 0.0}, "in_equilibrium_with": ["elemental Bi"]}, "opposite_growth": {"chemical_potentials_from_elements_at_0_K_eV": {"Bi": -1.32}, "in_equilibrium_with": ["elemental S", "solid Tl₄Bi₂S₅ from the Materials Project"], "adds_to_formation_energy_eV": 1.32}, "capture_of_a_carrier": {"charge_before": 2, "captures": "hole", "zero_phonon_line_eV": 0.42, "relaxation_energy_eV": 0.32, "mean_phonon_energy_meV": 12, "huang_rhys_factor": null, "classical_barrier_to_nonradiative_capture_eV": 0.01, "emission_peak_if_radiative_eV": null, "emission_width_at_300_K_eV": null}}, "ground_state": {"method": "r²SCAN+rVV10", "program": "our DFT code", "energy_above_hull_meV_per_atom": 0, "magnetic_order": "none"}, "notes_on_the_results": {"notes": ["Aligned by the mean electrostatic potential, HSE06's valence-band top lies 0.15 eV below r²SCAN+rVV10's, and its conduction-band bottom 0.07 eV above r²SCAN+rVV10's, whose gap is 0.61 eV with the supercell's settings. These values leave out spin–orbit coupling, which narrows the ground state's gap by 0.52 eV. Unless it is said below, a deep level stays put while those edges move, so its depth changes by that edge's shift.", "The level (+3/+1) takes more than one electron at once (negative U), and there the charge +2 lies 0.17 eV higher.", "At a charge of +3, it has 4 S at 2.67 to 2.90 Å and 3 Tl at 3.10 to 3.15 Å. At a charge of +1, it has 3 S at 2.70 Å and 1 Bi at 3.06 Å, and one Bi atom has moved 1.5 Å away from it.", "At a charge of +2 the defect can capture a hole from the valence-band top, which frees 0.42 eV. The atoms then move, by 13.9 amu^½ Å in mass-weighted distance, and give 0.32 eV to phonons, so the emission peaks at 0.10 eV. Of that relaxation, 0.03 eV is the correction for the cell's size, mostly for the ions' polarisation beyond it. The motion and its forces are only those within the cell. By the forces that set off that motion, the phonons' mean energy is 12 meV, and so the Huang–Rhys factor is 27. That makes the band 0.15 eV wide at half its height in the cold, and 0.31 eV at 300 K. The two states' parabolas cross 0.01 eV up, which is the classical barrier to capture without light. Any error in HSE06's gap passes into these energies. This capture is at the level (+3/+2), 0.42 eV above the valence-band top and 0.41 eV below the conduction-band bottom. That isn't among the levels above, since the state at a charge of +2 misses being stable by 0.17 eV where it comes nearest. In that state, with one unpaired electron and 40% of the atoms' spin on one Bi, it has 3 S at 2.68 to 2.80 Å and 3 Tl at 2.97 to 3.22 Å, and one Tl atom has moved 1.2 Å away from it. Stiff modes rule the phonons' mean energy, and far softer ones the atoms' motion, so that Huang–Rhys factor can't be trusted. By these energies so much of what the capture frees goes to phonons that it would hardly give light, so its peak and width are only for information. In our tests in GaN, this method's emission peaks were 0.15 to 0.9 eV too low.", "No run was made at a negative charge, since the search stops where PBEsol shows no level of the defect's own for more electrons, so such a state isn't ruled out. That near the valence-band top, and at so high a charge, (+3/+1) may not lie in the gap at all, given the error of the correction for the cell's size. The search stops at a charge of +3, though the defect has more electrons to lose. So a level may be missing, and the formation energy too high where the Fermi level is low. At charges of +3 and +1, five of the structures began with this Bi exchanged with a nearby Tl. Low-lying results were relaxed at neighbouring charges too. The promising ones were relaxed with r²SCAN+rVV10 too, and were to count only where they lay over 0.05 eV below the best other structure. None of those structures led to a form of this defect that holds its charge and is clearly lower than the states that are given. At +3 a structure with this Bi on Tl's site and one with it as an ordinary interstitial are about equally low, so which of them the defect takes is uncertain. Once this Bi has the site of one Tl, and that atom lies about 4.5 Å away or more, the two are taken as separate defects, and aren't counted here. In PBEsol such a pair lies below the structure that is counted, by about 0.3 eV at +3, with the Tl 4.9 Å away. So there, and perhaps at other charges, the defect is only metastable. Once it has parted, its energies, levels and stable charges would be those two defects', and not these.", "No charge more negative than +1 was calculated. The defect may rearrange again to take more carriers, so which of those are stable isn't known.", "These numbers aren't settled, and are only for information. With the Fermi level at the valence-band top, the formation energy came out at 2.18 eV at a charge of 0. Counted from the valence-band top, the runs put the level (+1/0) at 0.83 eV."], "on_the_method": {"known_error": "This sort of defect wasn't checked systematically, but donors' levels deeper than 0.1 eV were 0.4 eV from measured ones on average, and anion vacancies' 0.6 eV; formation energies were 0.5 eV off for Schottky and Frenkel pairs, nearly all in halides, and a like calculation of neutral oxygen vacancies was 0.8 eV off."}}, "run_times": {"this_property": ["Our DFT code, r²SCAN single point, 2 runs (4 atoms): 3 s (100 k-points) and 3 s (392 k-points) on 4 vCPUs (AMD EPYC).", "Our DFT code, r²SCAN single point with band energies, 2 runs (4 atoms, 256 k-points): 3 s (bands at 14 k-points) and 5 s (bands at 150 k-points) on 4 vCPUs (AMD EPYC).", "Our DFT code, HSE06 single point with band energies (4 atoms, 196 k-points, bands at 1 k-point): 44 s on 16 vCPUs (Intel Xeon).", "Our DFT code, r²SCAN single point with band energies (4 atoms, 196 k-points, bands at 4 k-points): 7 s on 4 vCPUs (Intel Xeon).", "Our DFT code, r²SCAN DFPT Γ-point phonons, permittivity and Born charges with their ground state (4 atoms, 392 k-points, further k-points of its own for the field's response): 30 s on 16 vCPUs (Intel Xeon).", "Our DFT code, r²SCAN DFPT Γ-point phonons with their ground state (4 atoms, 1,728 k-points): 38 s on 16 vCPUs (Intel Xeon).", "pydefect, finite-size charge corrections, 25 runs: 2 to 5 s each on 4 vCPUs, summing to 69 s.", "Its runs, timed or not, include those on the perfect crystal, and any on an element, but not those behind its hull of competing phases."]}}